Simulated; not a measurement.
{"formula": "MgWIr2", "space_group": "P4/mmm", "property": "optical response and colour of a metal", "method": {"name": "r²SCAN", "program": "dft", "known_error": "In our tests on 21 metals, its reflectance near 633 nm missed the measured one by 4 percentage points in the median, but by 19 to 28 in copper, TiN and AuAl₂, and in an earlier test by 38 in VN."}, "notes": ["The spectrum is that of independent particles, without local fields or spin–orbit coupling. The free electrons' damping isn't calculated, but taken as 0.1 eV. The transitions between bands are smeared by 0.1 eV, and their lifetimes, which would smooth peaks and dips, are left out.", "A reflectance is a flat surface's at normal incidence, and the colour is that of its mirror reflection in daylight. They and ε are means over polarisations. The film is free-standing and has that mean ε, and the sunlight is AM1.5G. The sphere is far smaller than the wavelength, and a value for a range is a mean over photon energy.", "The lowest plasmon is taken as the first energy at which ε₁ rises through zero with an ε₂ under 2, or under 5 if that zero is sharp."], "values": {"unscreened_plasma_energy_of_free_electrons_eV": 6.89, "least_unscreened_plasma_energy_over_polarisations_eV": 6.65, "polarisation_of_plasmon_and_onset": "none, as they are those of the mean ε", "lowest_plasmon_eV": null, "interband_onset_eV": null, "reflectance_percent": {"450 nm": 55, "550 nm": 60, "633 nm": 62, "650 nm": 62}, "permittivity_at_633_nm": {"ε1": -1.9, "ε2": 30}, "interband_ε2": {"0.5 eV": 15, "0.75 eV": 17, "1 eV": 15, "1.25 eV": 19, "1.5 eV": 26, "2 eV": 29, "3 eV": 18, "5 eV": 12}, "plasmonic_quality_−ε1/ε2_at_633_nm": 0.06, "colour_CIELAB": {"L*": 82, "a*": 1, "b*": 5, "C*": 5}, "sunlight_absorbed_by_an_opaque_piece_percent": 38, "daylight_through_a_10_nm_film_percent": 18, "width_of_hyperbolic_range_eV": 0.0, "absorption_of_a_small_sphere_in_water_um2_per_um3": {"400 to 700 nm": 12, "700 to 1350 nm": 5.0}, "mean_interband_ε2_from_800_to_2500_nm": 19}, "structure": {"cell": {"a": 2.871, "c": 7.265}, "sites": [["Mg", "1a", 0, 0, 0], ["W", "1b", 0, 0, 0.5], ["Ir", "2h", 0.5, 0.5, 0.2566]], "relaxed_in": "r²SCAN", "starting_structure": "a calculated one from the Alexandria database"}, "ground_state": {"method": "r²SCAN", "program": "dft", "energy_above_hull_meV_per_atom": 5, "magnetic_order": "none"}, "notes_on_the_results": {"notes": ["The free electrons' plasma energy is 6.89 eV (6.7 across c and 7.3 along c). The mean ε₁ first rises through zero at 1.27 eV, but with an ε₂ of 21 that is too damped to count as a plasmon. The mean ε has no plasmon up to 24 eV.", "Up to 8 eV, the mean ε₂ of the transitions between bands has a local peak of 32 at 1.8 eV. It is already over 1 at 0.3 eV, the lowest energy that is looked at, so no onset is given.", "At 633 nm, by axis, ε is 4.1 + 31i across c and −14 + 28i along c. Depending on the polarisation, it reflects 59% across c and 69% along c, a contrast of 10 points.", "Between 0.5 and 5 eV, a small sphere of it in water absorbs with its most prominent peak at 1.17 eV, where its cross-section for each volume is 6.5 μm² per μm³ and ε is −2.2 + 16i for the polarisation that absorbs most. By 5 eV that cross-section has risen further, to 44. The sphere's plasmon needs ε₁ near −3.5 and a small ε₂.", "From 1.22 eV to 3.07 eV, ε₁ is negative for one polarisation and positive for another, and that is the widest of several such stretches. But to count as hyperbolic it has to be larger in size than ε₂ in both, and no such range is 0.05 eV wide. Within that stretch it comes nearest at 1.77 eV, where ε is 11 + 32i across c and −12 + 35i along c."]}, "run_times": {"this_property": ["r²SCAN single point with independent-particle optics (4 atoms, 968 k-points, 34 empty bands): 5.8 min on 4 vCPUs (AMD EPYC)."]}}